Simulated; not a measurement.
{"property": "migration barrier of a dopant or an impurity", "host": "NiSi", "host_structure": "orthorhombic", "guest": "Pt", "defect": "Pt on a site of Ni, paired with a vacancy of Ni", "definition": "The highest point of the lowest path that was found on which the guest can travel without end in at least one direction, counted from the defect's lowest form (a form is a relaxed local minimum). As for diffusion in equilibrium, the path needn't pass through that form, though a guest that starts there has to get out of it first. Only paths on which the vacancy stays within 4.3 Å of the guest's site count, so the path has any way that the vacancy needs round the guest as well as their exchange. At most one host atom may be on a site of another element, and it has to stay near the guest. It leaves out the energy to form the vacancy.", "method": "Plane-wave PAW DFT in our DFT code, on the host's r²SCAN lattice, with the supercell fixed and all atoms free. Forms were relaxed from many starts and joined by climbing-image elastic bands, in r²SCAN at 420 eV, in 96 sites with 2×2×2 k-points. In all it took 24 relaxations and 47 bands in r²SCAN. r²SCAN's barrier is from single points on the deciding structures, at 520 eV with 4×4×4 k-points. It has no spin polarisation. There is no zero-point, thermal, spin–orbit or added dispersion term.", "known_errors": "r²SCAN missed 10 measured activation energies of solutes in Cu and Al by 0.23 eV on average (at worst 0.56 too low). No other host was checked. The search can miss a lower form or path. A second one, with other random starts and twice the effort, moved 3 of 97 barriers by over 0.1 eV. VASP, on the same structures, came within 0.02 eV of 18 r²SCAN barriers of closed-shell defects in hosts with a gap, on average, and 0.11 at worst.", "migration_barrier_eV": {"r2SCAN": 2.58}, "r2SCAN_barrier_is_for_travel": "along [0 1 0]", "highest_hop_in_which_the_guest_moves": {"top_over_the_lowest_form_eV": {"r2SCAN": 2.49}, "top_over_its_own_lower_end_in_r2SCAN_as_relaxed_eV": 2.34}, "directions": {"about": "These are r²SCAN's as relaxed, and those by extent count from form A. Directions and planes are in the conventional cell, and stand for their equivalents, which together may span more dimensions than one path does. All but the lowest had a lighter search, and so are upper bounds.", "r2SCAN_barriers_by_extent_of_travel_eV": {"along [0 1 0]": 2.55, "in all three dimensions": 2.6}}, "path": {"about": "Structures and energies here are r²SCAN's as relaxed, before the final single points, and energies count from form A. A letter stands for all of a form's copies by symmetry, and a hop may be taken either way. Up to five of the lowest forms are listed, with those on the path. Other atoms than those named may lie well off their sites.", "forms": {"A": {"r2SCAN_energy_eV": 0.0, "is": "Pt on a site of Ni, with a site of Ni empty 2.6 Å from its own. Nearest to the guest are 6 Si at 2.33 to 2.50 Å and 3 Ni at 2.70 to 2.74 Å."}, "B": {"r2SCAN_energy_eV": 0.04, "is": "Pt on a site of Ni, with a site of Ni empty 2.6 Å from its own. Nearest to the guest are 6 Si at 2.39 to 2.45 Å and 3 Ni at 2.67 to 2.74 Å."}, "C": {"r2SCAN_energy_eV": 0.07, "is": "Pt on a site of Ni, with a site of Ni empty 3.4 Å from its own. Nearest to the guest are 6 Si at 2.37 to 2.52 Å and 4 Ni at 2.65 to 2.79 Å."}, "D": {"r2SCAN_energy_eV": 0.08, "is": "Pt on a site of Ni, with a site of Ni empty 4.2 Å from its own. Nearest to the guest are 6 Si at 2.37 to 2.50 Å and 4 Ni at 2.63 to 2.79 Å."}, "E": {"r2SCAN_energy_eV": 0.09, "is": "Pt on a site of Ni, with a site of Ni empty 4.2 Å from its own. Nearest to the guest are 6 Si at 2.39 to 2.49 Å and 4 Ni at 2.65 to 2.73 Å."}, "F": {"r2SCAN_energy_eV": 0.12, "is": "Pt on a site of Ni, with a site of Ni empty 2.7 Å from its own. Nearest to the guest are 6 Si at 2.37 to 2.49 Å and 3 Ni at 2.64 to 2.71 Å."}, "G": {"r2SCAN_energy_eV": 0.13, "is": "Pt on a site of Ni, with a site of Ni empty 4.3 Å from its own. Nearest to the guest are 6 Si at 2.37 to 2.49 Å and 4 Ni at 2.66 to 2.74 Å."}}, "hops": [{"hop": 1, "between": ["A", "D"], "largest_moves": "Ni by 2.8 Å", "r2SCAN_energies_along_it_eV": [0.0, 0.38, 1.5, 2.13, 2.01, 1.52, 0.93, 0.24, 0.09]}, {"hop": 2, "between": ["D", "G"], "largest_moves": "Ni by 2.8 Å", "r2SCAN_energies_along_it_eV": [0.08, 0.49, 1.64, 2.26, 2.15, 1.72, 1.05, 0.29, 0.14]}, {"hop": 3, "between": ["C", "G"], "largest_moves": "Ni by 2.7 Å", "r2SCAN_energies_along_it_eV": [0.07, 0.48, 1.6, 2.38, 2.55, 2.39, 1.9, 1.14, 0.31, 0.13], "is_the_highest": true}, {"hop": 4, "between": ["F", "C"], "largest_moves": "Ni by 2.8 Å", "r2SCAN_energies_along_it_eV": [0.12, 0.37, 1.31, 1.89, 2.05, 1.71, 0.84, 0.3, 0.07]}, {"hop": 5, "between": ["F", "F"], "largest_moves": "Pt by 2.7 Å", "r2SCAN_energies_along_it_eV": [0.12, 0.35, 1.11, 2.03, 2.46, 2.02, 1.14, 0.37, 0.12]}], "a_sequence_of_hops_that_repeats": [1, 2, 3, 4, 5, 4, 3, 2, 1], "at_the_highest_saddle": "Nearest to the guest are 6 Si at 2.37 to 2.54 Å and 4 Ni at 2.65 to 2.81 Å."}, "r2SCAN_as_relaxed_by_sites_in_the_supercell_eV": {"96": 2.55}, "structures": {"about": "The cells are the host's r²SCAN ones. The atoms are those within 4.5 Å of the guest, in Å from it, as r²SCAN relaxed them. The saddle needn't lie beside the lowest form.", "space_group": "Pnma (62)", "conventional_cell_ang": [[5.101, 0.0, 0.0], [0.0, 3.352, 0.0], [0.0, 0.0, 5.566]], "supercell_ang": [[0.0, 0.0, -11.131], [0.0, -10.057, -5.566], [-10.202, 0.0, -5.566]], "lowest_form": ["Pt 0.00 0.00 0.00", "Si -1.74 0.00 -1.55", "Si -0.96 -1.74 1.28", "Si -0.96 1.75 1.28", "Si 0.94 0.00 2.27", "Si 1.69 1.72 -0.65", "Si 1.69 -1.72 -0.65", "Ni 2.62 0.00 0.66", "Ni -0.04 -1.70 -2.15", "Ni -0.04 1.70 -2.15", "Ni 0.04 3.38 -0.04", "Ni 0.04 -3.39 -0.04", "Si 0.91 0.00 -3.40", "Si 3.47 0.00 -1.55", "Ni -0.06 -1.70 3.46", "Ni -0.06 1.70 3.46", "Si -3.47 -1.59 -0.58", "Si -3.47 1.59 -0.58", "Si -1.64 -3.36 -1.55", "Si -1.64 3.36 -1.56", "Si 0.91 3.35 2.16", "Si 0.91 -3.35 2.16", "Ni 2.51 1.69 2.77", "Ni 2.51 -1.69 2.77", "Ni 2.52 1.67 -2.82", "Ni 2.52 -1.67 -2.82", "Ni -2.60 -1.69 -2.81", "Ni -2.60 1.69 -2.82", "Ni -2.61 1.73 2.80", "Ni -2.54 3.29 0.64", "Ni -2.54 -3.29 0.64", "Ni -2.61 -1.74 2.81", "Ni 2.60 -3.36 0.66", "Ni 2.60 3.36 0.66", "Si -1.66 0.00 3.99"], "highest_saddle": ["Pt 0.00 0.00 0.00", "Si -1.74 0.15 -1.60", "Si -0.95 1.81 1.26", "Si 1.68 -1.61 -0.65", "Si 0.94 0.10 2.27", "Si -1.15 -1.85 1.15", "Si 1.68 1.80 -0.65", "Ni -2.57 0.00 0.63", "Ni -0.02 -1.47 -2.25", "Ni 2.61 0.12 0.67", "Ni -0.03 1.79 -2.16", "Ni 0.06 3.45 -0.06", "Si 0.93 0.16 -3.48", "Ni -0.08 -1.61 3.39", "Si 3.46 0.09 -1.55", "Si -3.24 -1.87 -0.64", "Ni -0.04 1.83 3.44", "Ni -1.52 -3.61 -0.30", "Si -3.49 1.75 -0.61", "Si 0.88 -3.24 2.09", "Ni 2.50 -1.58 2.73", "Si -1.64 3.42 -1.51", "Ni 2.51 -1.57 -2.83", "Ni 2.52 1.79 2.75", "Ni -2.62 -1.54 2.83", "Si 0.92 3.45 2.13", "Ni -2.63 -1.41 -2.94", "Ni 2.53 1.78 -2.83", "Ni -2.63 1.78 2.74", "Ni 2.58 -3.25 0.64", "Ni -2.62 1.84 -2.83", "Si -1.49 -3.20 -2.42", "Ni -2.53 3.41 0.64", "Si -1.65 0.15 4.00", "Ni 2.60 3.47 0.62"]}, "warnings_in_any_run_including_those_set_aside": {"cutoff_below_recommended": "The cutoff of 420 eV is below the recommended 500 eV.", "neb_end_point": "The last end point is roughly 0.006 eV above its minimum, with a residual force of 0.0825 eV/Å, so the barrier from this end point is underestimated."}, "run_times": ["a stretch of the search, which is many r²SCAN relaxations and elastic bands, in our DFT code, 4 runs (95 atoms): 1,195 to 6,024 s each on 16 vCPUs (AMD EPYC).", "r²SCAN single point, at the higher cutoff and on the finer mesh, in our DFT code, 7 runs (95 atoms): 163 to 209 s each on 16 vCPUs (AMD EPYC)."]}